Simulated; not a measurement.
{"material": "amorphous Hf₇₇La₁₈Si₅ oxide", "nominal_atomic_percent": {"Hf": 26.46, "La": 6.19, "O": 65.64, "Si": 1.72}, "how_its_cells_were_made": "The learned potential PET-MAD-S 1.6 cooled 6 melts of about 99 atoms (starting temperature 4300 to 4500 K) at 95 to 99 K/ps, with its pressure corrected to DFT's, to 45% of their starting temperature, and then to 300 K in a few ps. VASP, in r²SCAN+rVV10 without spin, then relaxed each glass's atoms and volume at 0 K. Springs kept the hot anions from pairing. So fast a quench leaves more disorder than a real glass has, and the composition may really crystallise or unmix.", "cell": "Number 1 of 6. One cell's values scatter about the glass's.", "atoms_in_the_cell": {"Hf": 26, "La": 6, "O": 65, "Si": 2}, "structure": {"method": "A learned potential's quench, last relaxed in r²SCAN+rVV10 by our DFT code.", "cubic_cell_side_angstrom": 10.786, "positions_angstrom": {"Hf": [[5.72, 1.78, 4.07], [1.77, 6.03, 9.29], [6.82, 7.84, 0.6], [3.51, 5.54, 1.18], [1.71, 8.54, 7.11], [0.61, 4.16, 2.83], [7.81, 4.08, 2.99], [2.31, 0.41, 8.88], [4.28, 1.83, 0.46], [2.54, 1.43, 4.95], [7.46, 7.36, 7.82], [0.38, 8.56, 0.33], [0.09, 10.3, 4.97], [8.11, 2.64, 10.73], [3.77, 8.63, 10.32], [9.71, 10.65, 8.6], [9.2, 5.73, 0.26], [3.51, 3.26, 7.67], [3.97, 4.4, 4.4], [4.34, 9.65, 5.97], [5.31, 9.84, 2.62], [4.27, 6.39, 7.1], [6.3, 7.3, 4.54], [7.78, 10.35, 5.83], [0.95, 2.95, 10.4], [7.43, 2.94, 7.14]], "La": [[9.6, 7.25, 3.62], [6.29, 0.01, 9.04], [2.35, 7.97, 3.65], [8.62, 0.02, 2.02], [10.71, 5.18, 6.47], [5.89, 4.72, 9.8]], "O": [[0.07, 6.59, 10.33], [8.54, 0.81, 10.17], [0.41, 1.29, 9.41], [9.43, 3.13, 6.52], [8.81, 6.31, 6.91], [7.19, 2.82, 5.06], [3.32, 5.83, 3.08], [4.21, 0.3, 4.34], [2.24, 3.23, 3.8], [2.6, 1.56, 7.06], [9.66, 5.12, 2.18], [5.62, 8.02, 6.62], [1.63, 4.5, 1.0], [0.15, 2.26, 1.8], [6.11, 2.14, 10.39], [6.82, 10.76, 3.86], [2.2, 10.14, 5.51], [7.59, 5.83, 3.91], [0.67, 7.84, 2.18], [0.82, 6.85, 7.75], [9.05, 0.95, 4.68], [2.55, 7.0, 0.18], [7.79, 8.39, 5.27], [5.05, 1.13, 2.15], [3.67, 5.05, 8.82], [3.05, 4.76, 6.31], [4.27, 2.59, 5.33], [0.15, 10.47, 1.22], [4.1, 0.05, 10.1], [7.85, 3.67, 8.94], [0.65, 5.63, 4.21], [5.88, 0.05, 6.45], [9.88, 3.75, 10.59], [5.44, 2.99, 7.76], [2.25, 1.38, 0.86], [0.51, 1.69, 5.4], [7.49, 4.59, 0.94], [9.73, 3.44, 4.0], [1.9, 9.44, 10.13], [0.51, 8.3, 5.37], [0.83, 10.14, 7.91], [6.08, 5.86, 7.79], [3.13, 7.48, 8.53], [9.68, 10.23, 6.54], [2.97, 2.38, 9.48], [1.47, 0.4, 3.33], [6.67, 9.87, 0.97], [3.84, 9.01, 1.54], [9.78, 9.17, 9.85], [3.45, 9.82, 7.8], [5.17, 6.55, 0.57], [7.84, 9.37, 7.94], [8.79, 7.54, 1.22], [1.14, 4.2, 8.74], [5.11, 5.82, 5.23], [6.47, 8.0, 2.62], [4.26, 3.82, 0.67], [5.59, 3.72, 3.27], [4.71, 8.63, 4.19], [7.97, 1.12, 7.52], [5.72, 8.53, 9.69], [9.71, 9.56, 3.59], [3.15, 7.72, 5.94], [7.93, 2.25, 1.99], [7.73, 6.65, 9.8]], "Si": [[1.04, 0.88, 1.84], [9.79, 2.3, 5.17]]}}, "density": {"method": "The volume that VASP's r²SCAN+rVV10 gave after the learned potential's quench.", "known_error": "It was 4% from the measured density (root mean square) in 45 oxide glasses and dense films.", "g_per_cm3": 8.7}, "thermal_conductivity": {"method": "Calculated by the harmonic theory of Allen and Feldman, in r²SCAN+rVV10 without spin, by our plane-wave PAW DFT code. That relaxed the cell's atoms again at its volume, to 0.003 eV/Å, and found its force constants by perturbation theory, at 500 eV and Γ. They were interpolated to 4×4×4 wavevectors, with the long-ranged forces of the Born charges. A mode's diffusivity sums its couplings to the others by the heat flux, and we gave that sum's delta function a Gaussian's standard deviation of 1.1 meV, which is four spacings of the lower half of the modes. The modes have Bose–Einstein statistics, and the structure is frozen at every temperature. Anharmonicity, the long free paths of sound waves, any electrons' heat and a film's interfaces are left out.", "known_error": "It usually reads low, and it failed its check on films. For about 55 bulk oxide glasses at room temperature, it gave a median 0.8 of the measured value, and 0.65 to 1.1 for eight in ten. About a quarter of those were measured as diffusivities, which we multiplied by our own heat capacities. For 19 oxide and nitride films the median was 0.8 too, but that range was 0.5 to 1.6, and it predicted the changes between one laboratory's films no better than assuming none. In–Zn and In–Ga–Zn oxides read 0.45 to 0.75, and no oxide of Hf or Zr could be checked. Other temperatures are nearly unchecked, and the cold values can be much lower still, as Si₃N₄'s was at 100 K.", "cautions": ["Some of these results are doubtful; see the notes after them."], "at_300_k_w_per_m_k": 0.839, "along_x_y_and_z_at_300_k_w_per_m_k": [0.857, 0.853, 0.807], "by_temperature_w_per_m_k": {"100 K": 0.427, "150 K": 0.581, "200 K": 0.697, "250 K": 0.78, "300 K": 0.839, "400 K": 0.913, "500 K": 0.953, "600 K": 0.977}, "notes_on_the_results": {"cautions": ["In this cell, some interpolated modes away from Γ are imaginary, and are left out."]}}, "dielectric_response": {"method": "Perturbation theory in r²SCAN+rVV10 by our DFT code, on a shifted 2×2×2 mesh, with the ions' part from the harmonic modes at Γ. One soft mode can dominate that part in a cell.", "known_error": "These weren't themselves checked against measurements. In 356 oxide cells both constants were a median 2% above those of a method in VASP, whose static constant erred by about 25% against measured oxides. That one was 1.6 to 1.8 times too high for five of nine films with much La or Zr, and only 0.4 to 0.6 of the four highest measured constants, those of Nb₂O₅, SrTa₂O₆, LaLuO₃ and a bismuth borate.", "electronic_dielectric_constant": 4.33, "static_dielectric_constant": 21.5, "mean_born_charges_e": {"Hf": 4.99, "La": 4.25, "O": -2.5, "Si": 3.54}}, "run_times": ["r²SCAN+rVV10 relaxation, perturbation theory with a field and Allen–Feldman sums in our DFT code (99 atoms): 847 s on 16 vCPUs (AMD EPYC)."]}